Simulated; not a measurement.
{"formula": "KBi4S6", "space_group": "Cmcm", "property": "relaxed structure and formation energy", "method": {"name": "r²SCAN+rVV10", "program": "dft"}, "notes": ["A learned potential took the relaxation's first steps, and DFT finished it. No distortion of lower symmetry was looked for, except any that an order of spins or orbitals brings, so the crystal may be unstable against one.", "The values with spin–orbit coupling rest on a further run, with no atom moved. All the others leave it out. In our tests on four compounds of Pb, formation energies lay 0.12 eV per atom below measured enthalpies on average without the coupling, and 0.03 below with it.", "The hull is built from a list of measured and predicted phases of these elements, in the same method. Most of those were relaxed by a learned potential and then loosely by DFT, which in a few left the potential's cell as it was.", "Without spin–orbit coupling, which lowers free atoms of Tl, Pb, Bi and Po, the cohesive energy is too high.", "The states at the Fermi level are averaged over about 0.1 eV.", "A label such as Bi1 counts that element's sites, in the structure's order.", "The formation energy is relative to bcc K, rhombohedral Bi and orthorhombic S₈.", "Our list of phases has no other structure of this formula, so none was compared."], "values": {"formation_energy_eV_per_atom": -0.574, "energy_above_hull_meV_per_atom": 49, "cohesive_energy_eV_per_atom": 3.26, "band_gap_eV": 0.0, "states_at_fermi_level_per_eV_per_atom": 0.16, "unenhanced_sommerfeld_coefficient_mJ_per_K2_per_mol_of_atoms": 0.38, "density_g_per_cm3": 6.12, "volume_Å3_per_atom": 26.31, "magnetic_order": "none", "formation_energy_with_spin_orbit_eV_per_atom": -0.493, "band_gap_with_spin_orbit_eV": 0.0, "states_at_fermi_level_with_spin_orbit_per_eV_per_atom": 0.15, "dimensions_of_bonding": 3, "is_polar": false, "nearest_neighbours_Å": {"Bi–S": 2.59, "K–S": 3.09}, "neighbours": {"K": "8 S (2 at 3.09, 4 at 3.28 and 2 at 3.65 Å) [1 more S at 4.35 Å]", "Bi1 and Bi2": "6 S at 2.59 to 3.07 Å", "S1": "6 Bi (4 at 2.92 and 2 at 3.07 Å)", "S2": "2 Bi at 2.59 Å (132° apart) and 2 K at 3.09 Å", "S3": "5 Bi (2 at 2.81, 2 at 3.04 and 1 at 3.05 Å) and 1 K at 3.65 Å", "S4": "3 Bi (1 at 2.70 and 2 at 2.76 Å) and 2 K at 3.28 Å"}, "shortest_distances_of_other_pairs_Å": {"Bi–Bi": 3.97}, "lowest_mixture_of_other_formulas": [{"formula": "K2Bi8S13", "space_group": "C2/m", "share_of_atoms": 0.929, "formation_energy_eV_per_atom": -0.629, "structure_is_by_analogy": true}, {"formula": "KBiS2", "space_group": "R-3m", "share_of_atoms": 0.04, "formation_energy_eV_per_atom": -0.952, "structure_is_from": "the Materials Project"}, {"formula": "Bi", "share_of_atoms": 0.03}], "energy_above_that_mixture_meV_per_atom": 49}, "structure": {"cell": {"a": 4.285, "b": 13.142, "c": 20.557}, "sites": [["K", "4c", 0, 0.1512, 0.25], ["Bi", "8f", 0, 0.0986, 0.6352], ["Bi", "8f", 0, 0.3661, 0.5449], ["S", "4a", 0, 0, 0], ["S", "4c", 0, 0.8206, 0.25], ["S", "8f", 0, 0.2567, 0.0857], ["S", "8f", 0, 0.471, 0.658]], "relaxed_in": "r²SCAN+rVV10", "before_relaxation": {"source": "a calculated one from the Alexandria database", "space_group": "Cmcm", "cell": {"a": 4.304, "b": 13.446, "c": 20.857}, "sites": [["K", "4c", 0, 0.1522, 0.25], ["Bi", "8f", 0, 0.098, 0.6354], ["Bi", "8f", 0, 0.366, 0.5427], ["S", "4a", 0, 0, 0], ["S", "4c", 0, 0.8206, 0.25], ["S", "8f", 0, 0.2582, 0.0822], ["S", "8f", 0, 0.4726, 0.6558]]}}, "notes_on_the_results": {"notes": ["Through its 6 S, Bi1 shares edges with 7 Bi, and corners with 4 Bi (Bi–S–Bi 132 to 180°). Through its 6 S, Bi2 shares edges with 10 Bi, and corners with 4 Bi (Bi–S–Bi 175 to 180°). That count leaves out K.", "The relaxed crystal is itself among the listed phases, one from Alexandria.", "No moments survive from a start with parallel spins."], "on_the_method": {"known_error": "On compounds with a large volume per atom in our tests, it missed measured formation enthalpies by 0.06 eV per atom and volumes by 1.7% on average. Its competing phases and elements may have used any of our builds. Put on one zero, their energies agreed within 0.13 meV per atom in nine of ten, but about one magnetic run in fifty ended in another state."}}, "run_times": {"relaxation_and_ground_state": ["The learned potential PET-MAD, first guess at the structure, which DFT may not use (22 atoms): 8 s on 4 vCPUs (AMD EPYC).", "r²SCAN+rVV10 single point, 4 runs (22 atoms): from 9 s (54 k-points, light settings) to 26 s (160 k-points) on 16 vCPUs (Intel Xeon), summing to 65 s.", "r²SCAN+rVV10 relaxation (22 atoms, 96 k-points, 11 steps): 48 s on 16 vCPUs (Intel Xeon).", "r²SCAN+rVV10 single point with band energies (22 atoms, 80 k-points, bands at 90 k-points): 35 s on 16 vCPUs (Intel Xeon).", "r²SCAN+rVV10 single point with density of states (22 atoms, 54 k-points, 432-point k-mesh for the density of states): 28 s on 16 vCPUs (Intel Xeon).", "r²SCAN+rVV10+SOC single point with density of states (22 atoms, 54 k-points, 432-point k-mesh for the density of states): 77 s on 16 vCPUs (Intel Xeon).", "Together these used 68 vCPU-minutes."]}}